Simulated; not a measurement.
{"formula": "Ni5Cu5Zn2", "space_group": "C2/m", "property": "orbital make-up of the electronic states", "method": {"name": "r²SCAN, with Löwdin's projections of the states", "program": "our DFT code", "known_error": "In our tests on 61 crystals, our DFT code and VASP agreed within 0.05 eV on a centre and 1 point on a share nine times in ten, but another choice of orbitals often changes a share by 10 to 60% of itself, and typically moves a centre by 0.1 eV, or by 0.3 for an early metal's d and 0.7 for a metal's p."}, "notes": ["Our DFT code projects the states on free atoms' orbitals, made orthogonal by Löwdin's method, and our own script averages over energy, so counts and shares are approximate.", "A shell's centre is the mean energy of the middle 80% of its filled states, over all its element's atoms, and its marks are the means around their 10% and 90% points. Its count includes its share of the bonds, so a formally empty shell has one too.", "In our tests against measurement (in arXiv:1505.05245 and arXiv:2007.11150), r²SCAN put the d states of Zn and Cd 1.6 to 3.2 eV too high.", "Energies are from the Fermi level, and states are counted down to −12 eV, or −17 for Zn 3d. A shell may have gaps between its marks, so its centre is a mean and needn't be a level. Weight in a distant band can pull a mark far out, and the centre too.", "Densities of states are of both spins, and are converged to about 5%, except beside narrow peaks and in dips. Those at the Fermi level are averaged over about 0.1 eV, so beside a steep edge they take in its tail.", "The rest of the states lies in shells that aren't named, such as most elements' outer s, or in no orbital, as between the atoms. Most metals' empty p shells aren't projected on, so their neighbours' counts and shares take in part of that weight."], "structure": {"cell": {"a": 10.663, "b": 3.551, "c": 7.958, "beta": 116.86}, "sites": [["Ni", "2a", 0, 0, 0], ["Ni", "4i", 0.0834, 0, 0.7472], ["Ni", "4i", 0.1669, 0, 0.4998], ["Cu", "2d", 0, 0.5, 0.5], ["Cu", "4i", 0.2514, 0, 0.2555], ["Cu", "4i", 0.4148, 0, 0.7432], ["Zn", "4i", 0.3391, 0, 0.0027]], "relaxed_in": "r²SCAN", "starting_structure": "a calculated one from the Alexandria database"}, "values": {"filled_shells": {"Ni 3d": {"electrons_per_atom": 9.0, "centre_eV": -1.49, "lower_mark_eV": -3.6, "upper_mark_eV": -0.4}, "Cu 3d": {"electrons_per_atom": 9.8, "centre_eV": -3.09, "lower_mark_eV": -4.4, "upper_mark_eV": -1.4}, "Zn 3d": {"electrons_per_atom": 10.0, "centre_eV": -7.55, "lower_mark_eV": -7.9, "upper_mark_eV": -6.8}}, "states_at_the_fermi_level_per_eV_per_atom": 0.52, "mean_states_per_eV_per_atom_in_ranges_from_the_fermi_level": {"−1.5 to 0 eV": 1.79, "−0.3 to 0 eV": 0.86, "0 to 0.3 eV": 0.42, "0 to 1.5 eV": 0.35}, "shares_at_the_fermi_level_percent": {"Ni 3d": 66, "Cu 3d": 12, "the rest": 22}, "states_at_the_fermi_level_per_eV_per_atom_of_its_element": {"Ni 3d": 0.83, "Cu 3d": 0.15, "Zn 3d": 0.007}}, "ground_state": {"method": "r²SCAN", "program": "our DFT code", "energy_above_hull_meV_per_atom": 55, "magnetic_order": "none"}, "notes_on_the_results": {"notes": ["Within 1.5 eV of the Fermi level the density of states, per eV and atom and averaged over about 0.1 eV, is highest (2.33) at −0.85 eV. Within 1.5 eV of the Fermi level it is lowest (0.27) at +1.35 eV."]}, "run_times": {"this_property": ["Our DFT code, r²SCAN single point with density of states (12 atoms, 11×11×11 k-mesh, 20×20×20 k-mesh for the density of states): 2.9 min on 16 vCPUs (AMD EPYC)."]}}